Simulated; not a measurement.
{"fragment": "OOH", "formula": "HO2", "covered_by": "Me-amd*, 5 in the cell, or 3.1 a nm²", "abbreviations": {"Me-amd": "N,N'-dimethylacetamidinate, C4H9N2"}, "face": "Ru(0001)", "about": "Part of a network of reactions for the thermal atomic layer deposition of Ru on itself. The slab was cut from the crystal at rev-vdW-DF2's lattice (a = 2.711, c = 4.276 Å), and is 6.4 Å thick, with its lowest 50% of atoms held. In rev-vdW-DF2's tests of this slab with Cl, CO and an adatom, a finer k-mesh than the energies' moved an energy of adsorption by up to 0.01 eV (0.5%), a wider cell (where the site was the same) by 0.01 eV (0.6%), and more held layers by 0.07 eV (3.3%), where the percentages are of those energies' mean size.", "method": "Plane-wave PAW DFT in our DFT code. rev-vdW-DF2 made the structures and vibrations, from starts that learned potentials proposed, and r²SCAN+rVV10, optB88-vdW and RPBE are single points on those structures. optB88-vdW is close kin to rev-vdW-DF2, so their agreement shows little. RPBE has no dispersion, so it binds large fragments too weakly, to the slab and to each other. A star marks what is adsorbed. Energies are electronic, with no zero-point energy unless they say so. PET-MAD ran with D3 dispersion. The slab is Ru100, with its lowest 50 atoms held, in a cell of 1.59 nm² by 25 Å, with a dipole correction. Its k-mesh is 2×2 shifted for structures and 3×3 shifted for energies, which are extrapolated from a Gaussian smearing of 0.2 eV. Each energy had a search for lower electronic states. rev-vdW-DF2's also tested for a magnet, and the other methods have spin only where it found one. In a bond or a structure the slab's atoms are marked (s) and the layer's (l), and z is from the slab's highest atom under the layer alone. Atoms count as bonded within 1.22 times the sum of their covalent radii plus 0.1 Å, and hollows of different stacking aren't told apart. Wavenumbers are with the slab held still, so by the reduced mass the stretch of a bond to one of its atoms is too low, by up to about half where that atom is much the lighter. The layer is held still too, so the stretch of a heavy atom's bond to one of its light atoms can be several times too low. The layer's copies are spectators, and whatever the equation names is added to them. Every structure has that same count, which stay whole on the slab but are arranged anew, and its energy is taken against the layer alone, as its own search arranged it, which needn't be the lowest way. What is added can squeeze the spectators into the rest of a small cell, which can cost more than on a wide face at this coverage. Only a metal atom that is added, bare or in a complex, may bond to spectators, and not if one of its ligands is their like. Any other bond to one counts as another species, and so as another step. Whether such a layer would form, or last at a process's temperature, isn't tested here.", "the_layer_alone_in_rev-vdW-DF2": {"copies_by_their_bonds": {"N to 1 Ru (×2)": 3, "N to 1 Ru; N to 2 Ru": 2}}, "known_errors": ["Against 9 binding energies of H, O and small molecules on Ru, Rh and Ir, derived from measurements, the mean absolute error was 0.33 eV (29% of the mean size) in rev-vdW-DF2, 0.49 (43%) in r²SCAN+rVV10, 0.33 (29%) in optB88-vdW and 0.29 (25%) in RPBE. In rev-vdW-DF2, all of them were too strong. RPBE's error is mostly that of NH₃ and two alkanes, which it binds too weakly or not at all. In rev-vdW-DF2, 7 differences between them of over 0.2 eV (0.61 on average) were 25% off, and 100% had the right sign. So rev-vdW-DF2 missed our pass mark (0.2 eV and 25%, with differences under 50% off and 85% right in sign). Trends between faces are barely tested. No measured case had a halogen, a precursor or a large ligand, or was on Mo or a compound.", "That check is of clean faces. Among spectators only two values were checked, water's binding among O on Ru and CO's barrier to burning among O on Rh (with 0.44 of a layer, against the measured 0.5), and the mean absolute error was 0.18 eV (20% of the mean size) in rev-vdW-DF2, 0.33 (37%) in r²SCAN+rVV10, 0.18 (21%) in optB88-vdW and 0.27 (30%) in RPBE. These are too few for a pass.", "A lower arrangement may exist. A fragment that is no step's reactant has seldom had such a start.", "Of 161 random states and tops on covered faces, a search twice as long from another seed found one lower by over 0.1 eV for 29 (18%), by 1.12 eV at most, and only a higher one for 25. It found one for 1 of the 2 that had none.", "In 14 random cases with no spin in the narrower cells, VASP's r²SCAN+rVV10 gave the saddles' heights over their two ends within 0.008 eV of this program's on average (1.0% of their mean size), and 0.04 eV at worst."], "search": "The learned potential PET-MAD relaxed 69 starts, and then 80 changes to the lowest. Some were set aside, as it broke up (33 starts); a spectator broke up (11 starts). Another learned potential relaxed the lowest again. DFT relaxed 4 of the proposed structures.", "reaction": "2 H2O(g) → OOH* + 1.5 H2(g)", "its_energy_eV": {"covered": {"rev-vdW-DF2": 2.91, "r²SCAN+rVV10": 3.02, "optB88-vdW": 2.76, "RPBE": 3.92, "range": "1.16 eV, 37% of their mean size (0.26 eV without RPBE)", "signs": "agree"}, "clean": {"rev-vdW-DF2": 2.63, "r²SCAN+rVV10": 2.83, "optB88-vdW": 2.52, "RPBE": 3.23}}, "rise_from_the_clean_face_eV": {"rev-vdW-DF2": 0.29, "r²SCAN+rVV10": 0.19, "optB88-vdW": 0.24, "RPBE": 0.69, "range": "0.50 eV, 142% of their mean size (0.10 eV without RPBE)", "signs": "agree"}, "in_rev-vdW-DF2": {"bonded": "O to 1 Ru", "bonded_on_the_clean_face": "O to 3 Ru", "bonds_to_the_slab_Å": {"O1–Ru(s)": [1.94]}, "own_bonds_Å": {"O1–O2": 1.53, "O2–H3": 1.0}, "bader_charge_e": -0.64, "bader_charges_e": {"O1": -0.49, "O2": -0.64, "H3": 0.49}, "work_function_eV": {"the_layer_alone": 2.63, "with_it": 2.83}, "wavenumbers_cm-1": "87 157 218 256 366 372 499 1210 3120", "to_the_nearest_spectators_Å": ["O2–H(l) 2.26", "H3–H(l) 2.46", "O1–C(l) 2.85"], "structure_Å": "O1 0.00 0.00 1.98; O2 0.98 0.85 2.78; H3 1.51 1.25 2.02; Ru(s) 0.04 0.13 0.04; H(l) 2.46 -0.85 2.93; H(l) 2.60 3.09 3.24; C(l) -2.11 1.70 2.85"}, "notes": ["Some of the clean face's values are from a cell of another width."], "doubts": ["Some of these results are doubtful; see the notes after them."], "notes_on_the_results": {"doubts": ["In rev-vdW-DF2 3 of 4 starts of OOH* didn't stay as they were. The lowest of those became OH* + O*, 3.58 eV below the given state, which may be short-lived.", "OOH* on the clean face has no bond to the surface, but a Bader charge of -0.75 e in rev-vdW-DF2. The energy of such a transfer of charge depends on the cell's area, and these functionals tend to overstate it.", "In rev-vdW-DF2 1 of 3 starts of OOH* on the clean face didn't stay as they were. The lowest of those became OH* + O*, 3.61 eV below the given state, which may be short-lived."]}, "run_times": ["a search for a fragment's layers with the learned potential PET-MAD (220 atoms): 5,787 s on 16 vCPUs (AMD EPYC).", "anneals by molecular dynamics, and relaxations with a learned potential, and not DFT (175 atoms): 136 s on one shared H100.", "relaxations with a learned potential, and not DFT, 2 runs (175 to 178 atoms): 3 to 4 s each on one shared H100.", "rev-vdW-DF2 relaxation of a slab in our DFT code, 8 runs (175 to 178 atoms): 212 to 1,529 s each on 16 vCPUs (AMD EPYC, Intel Xeon).", "rev-vdW-DF2 single point on a slab in our DFT code, with a search for lower electronic states, 3 runs (175 to 178 atoms): 58 to 1,202 s each on 16 vCPUs (AMD EPYC).", "a search for a fragment's poses with the learned potential PET-MAD (103 atoms): 250 s on 16 vCPUs (Intel Xeon).", "a search for a fragment's poses among spectators with the learned potential PET-MAD (178 atoms): 2,107 s on 16 vCPUs (AMD EPYC).", "r²SCAN+rVV10 single point on a slab in our DFT code, with a search for lower electronic states, 2 runs (175 to 178 atoms): 311 to 574 s each on 16 vCPUs (AMD EPYC, Intel Xeon).", "optB88-vdW single point on a slab in our DFT code, with a search for lower electronic states, 2 runs (175 to 178 atoms): 117 to 159 s each on 16 vCPUs (AMD EPYC).", "RPBE single point on a slab in our DFT code, with a search for lower electronic states, 2 runs (175 to 178 atoms): 86 to 215 s each on 16 vCPUs (AMD EPYC, Intel Xeon).", "rev-vdW-DF2 force constants of an adsorbate by finite differences in our DFT code (178 atoms): 1,037 s on 16 vCPUs (Intel Xeon)."]}